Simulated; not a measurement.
{"formula": "CsTaTeO6", "space_group": "P312", "property": "Bader charges", "method": {"name": "r²SCAN, with Bader's analysis of the density", "program": "our DFT code", "known_error": "In our tests on over 100 crystals, our DFT code's and VASP's mean charges of an element differed by 0.01 e in the median, and by about 0.3 e at most, in perchlorates, where our DFT code's match a calculation with all the electrons."}, "notes": ["A Bader charge is not an oxidation state: in a salt it's usually smaller, and in an alloy it also counts how the atoms share the space.", "Our own script averages the atoms' charges, and gives any maximum of the density on a bond between two like atoms of a non-metal or metalloid to those atoms.", "The values leave out spin–orbit coupling.", "The remaining notes are on the crystal's structure and ground state.", "The gap in r²SCAN is typically 20 to 30% too narrow, by our tests."], "values": {"mean_charges_e": {"Cs": 0.93, "Ta": 3.01, "Te": 3.42, "O": -1.23}, "mean_basin_volumes_Å3": {"Cs": 37.2, "Ta": 9.3, "Te": 8.8, "O": 16.5}}, "structure": {"cell": {"a": 5.317, "c": 6.726}, "sites": [["Cs", "1a", 0, 0, 0], ["Ta", "1d", "1/3", "2/3", 0.5], ["Te", "1f", "2/3", "1/3", 0.5], ["O", "6l", 0.4003, 0.0086, 0.6634]], "relaxed_in": "r²SCAN", "starting_structure": "a calculated one from the Alexandria database"}, "ground_state": {"method": "r²SCAN", "program": "our DFT code", "energy_above_hull_meV_per_atom": 106, "magnetic_order": "none"}, "notes_on_the_results": {"notes": ["The basins leave out 6% of the cell, where the density is under 0.001 electrons per bohr³.", "The remaining notes are on the crystal's structure and ground state.", "The crystal lies 106 meV per atom above another structure of this formula, one from our own calculations in space group Imma."]}, "run_times": {"this_property": ["Our DFT code, r²SCAN single point with Bader charges (9 atoms, 294 k-points): 8 s on 4 vCPUs (AMD EPYC)."]}}